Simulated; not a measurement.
{"formula": "CuSbS2", "space_group": "Cc", "property": "refractive index and optical absorption", "method": {"name": "r²SCAN by independent particles, moved to HSE06's gap, without excitons, local fields, phonons or spin–orbit coupling", "program": "dft", "known_error": "In our tests on 54 crystals with direct gaps over 1.2 eV, it missed the refractive index measured below the gap by 3% on average, while Abbe numbers were about a quarter too high, and absorption near the edge was often only half the measured."}, "notes": ["If p, d or f levels of Sb form a band edge, spin–orbit coupling mixes them, which can brighten a weak or forbidden transition, though not one that parity forbids, and can shrink the spread between polarisations.", "The onsets share the error of HSE06's gap. In our tests on 80 compounds of Cu or Ag, HSE06 missed the measured gap by 0.35 eV on average, and was usually too narrow.", "Coordinates of k are in the reciprocal axes of the conventional cell.", "The remaining notes are on the crystal's structure and ground state.", "r²SCAN puts Cu's and Ag's filled d levels too high, so such a compound's gap is typically 0.6 to 1.1 eV too narrow, and can close."], "caution": "Some of these results are doubtful; see the notes after them.", "values": {"refractive_index_at_long_wavelengths": 3.18, "electronic_permittivity": 10.1, "refractive_index_at_589_nm": 3.76, "refractive_index_at_589_nm_by_polarisation": {"along b": 3.58, "at 31° from a": 3.69, "at 43° from c": 4.03}, "birefringence_at_long_wavelengths": 0.469, "birefringence_at_589_nm": 0.448, "abbe_number": null, "onset_of_direct_absorption_at_1_per_μm_eV": 1.67, "onset_above_band_gap_eV": 0.07, "onset_of_direct_absorption_at_10_per_μm_eV": 2.08, "direct_absorption_at_589_nm_per_μm": 11, "efficiency_of_an_ideal_solar_cell_0.5_μm_thick_by_direct_absorption_percent": 28.0}, "structure": {"cell": {"a": 11.746, "b": 4.793, "c": 12.557, "beta": 102.54}, "sites": [["Cu", "4a", 0, 0.0225, 0], ["Cu", "4a", 0.0268, 0.4784, 0.2788], ["Sb", "4a", 0.2572, 0.4473, 0.6308], ["Sb", "4a", 0.2526, 0.0689, 0.8665], ["S", "4a", 0.0998, 0.2408, 0.1577], ["S", "4a", 0.1338, 0.2724, 0.4452], ["S", "4a", 0.3715, 0.2105, 0.0506], ["S", "4a", 0.4065, 0.2588, 0.3399]], "relaxed_in": "r²SCAN", "starting_structure": "a guess, made by putting other elements into another crystal's structure, and relaxing or resizing it with learned potentials"}, "ground_state": {"method": "r²SCAN", "program": "dft", "energy_above_hull_meV_per_atom": 35, "magnetic_order": "none"}, "notes_on_the_results": {"notes": ["Every transition is moved up by 0.61 eV, which makes the least direct gap 1.67 eV, as in HSE06. The band gap in HSE06 is 1.61 eV, and without phonons nothing is absorbed between the two.", "The transition across r²SCAN's least direct gap, at a point near k = (0.69, 0, 0.19), is weak: its Kane energy 2|p|²/m is 0.94 eV, as a mean over polarisations. The first transition at that point whose mean Kane energy is 1 eV or more lies 1.21 eV higher.", "Some polarisation reaches 1 per μm at 1.67 eV, and at 1.85 eV all of them do, a spread of 0.17 eV. The first polarisation lies nearly perpendicular to the ab plane and the last at 9° from a, 90° apart.", "Up to 9 eV, the mean ε₂, smoothed by 0.1 eV, has a peak of 12 at 3.6 eV.", "Light of 589 nm lies above the direct gap, so the index there is the real part of a complex one, which we haven't tested and which can change fast with the wavelength. The mean index rises by 0.0843 from 656 to 486 nm, for an Abbe number of 32.8, which doesn't count, since the crystal absorbs at or near those wavelengths.", "Sunlight (AM1.5G) offers 25.3 mA/cm² above the band gap of 1.61 eV, of which a film 500 nm thick on a mirror, with no reflection at its front, absorbs 23.3 by direct transitions. With only the radiative loss of a perfect absorber with that gap, a film's efficiency would be 28.0%.", "The remaining notes are on the crystal's structure and ground state.", "Another structure of this formula, a measured one (COD 9009503) in space group Pnma, lies 28 meV per atom below the crystal."]}, "run_times": {"this_property": ["HSE06 single point with band energies (16 atoms, 60 k-points, bands at 6 k-points): 89 s on 16 vCPUs (Intel Xeon).", "r²SCAN single point with independent-particle optics (16 atoms, 96 k-points, 48-point k-mesh for the optics, 158 bands, k·p interpolation between the k-points): 3.1 min on 4 vCPUs (Intel Xeon).", "r²SCAN single point with independent-particle optics (16 atoms, 96 k-points, 1 k-point for the optics, 24 empty bands): 2.0 min on 4 vCPUs (Intel Xeon).", "Together these used 44 vCPU-minutes."]}}